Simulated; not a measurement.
{"formula": "La4Sb2TeS", "space_group": "Imma", "property": "electric field gradients and quadrupole couplings", "method": {"name": "r²SCAN+rVV10", "program": "dft", "known_error": "In our tests on 74 crystals, 83 quadrupole couplings of various elements lay typically 10% from the measured ones, and within 25% four times in five, though small ones can be far off."}, "notes": ["The gradients are for atoms at rest. Vzz is the tensor's principal value of largest size. A coupling is the size of eQVzz/h, for the isotope's tabulated quadrupole moment Q (Stone, IAEA, INDC(NDS)-0833, 2021). A site's number counts its element's sites in the structure's order.", "Spin–orbit coupling is left out, which can move the gradients at and beside Sb and Te. In our tests it moved some heavy elements' by next to nothing, and Bi's in Bi₂Se₃ by over half."], "caution": "Some of these results are doubtful; see the notes after them.", "structure": {"cell": {"a": 8.98, "b": 9.006, "c": 12.722}, "sites": [["La", "8h", 0, 0.0041, 0.2571], ["La", "8i", 0.2379, 0.25, 0.4978], ["Sb", "4a", 0, 0, 0], ["Sb", "4c", 0.25, 0.25, 0.25], ["Te", "4d", 0.25, 0.25, 0.75], ["S", "4b", 0, 0, 0.5]], "relaxed_in": "r²SCAN+rVV10", "starting_structure": "a calculated one from the Alexandria database"}, "values": {"sites": {"La1": {"Vzz_1e21_V_per_m2": 2.54, "asymmetry": 0.15, "isotope": "139La", "quadrupole_coupling_size_MHz": 12.7, "highest_NQR_line_MHz": 2.71}, "La2": {"Vzz_1e21_V_per_m2": -2.57, "asymmetry": 0.38, "isotope": "139La", "quadrupole_coupling_size_MHz": 12.8, "highest_NQR_line_MHz": 2.7}, "Sb1": {"Vzz_1e21_V_per_m2": -1.72, "asymmetry": 0.29, "Vzz_axis": "at 51° to its shortest bond (to La)", "isotope": "121Sb", "quadrupole_coupling_size_MHz": 22.6, "highest_NQR_line_MHz": 6.68}, "Sb2": {"Vzz_1e21_V_per_m2": -1.63, "asymmetry": 0.06, "Vzz_axis": "at 54° to its shortest bond (to La)", "isotope": "121Sb", "quadrupole_coupling_size_MHz": 21.4, "highest_NQR_line_MHz": 6.42}, "Te": {"Vzz_1e21_V_per_m2": 3.23, "asymmetry": 0.42}, "S": {"Vzz_1e21_V_per_m2": 0.78, "asymmetry": 0.29, "isotope": "33S", "quadrupole_coupling_size_MHz": 1.32, "highest_NQR_line_MHz": 0.667}}}, "ground_state": {"method": "r²SCAN+rVV10", "program": "dft", "energy_above_hull_meV_per_atom": 61, "magnetic_order": "none"}, "notes_on_the_results": {"notes": ["At Sb1, a coarser mesh of k-points changes the gradient by 6%.", "At Sb2, a coarser mesh of k-points changes the gradient by 8%.", "By Löwdin's projections, Sb1's p orbital along the axis of Vzz holds 1.30 electrons, and the two across it 1.30 each on average; Sb2's p orbital along the axis of Vzz holds 1.28 electrons, and the two across it 1.28 each on average. These counts move charge from anions to cations, so they compare only between sites with like neighbours, and to about 0.03 electron. In our tests an imbalance of under 0.2 electron followed the gradient poorly.", "At La1, La2, Te and S, a coarser mesh of k-points may change the gradient by up to a quarter, or by 0.04 × 10²¹ V/m² where it is small."]}, "run_times": {"this_property": ["r²SCAN+rVV10 single point with electric field gradients, 2 runs (16 atoms): 13 s (192 k-points) and 25 s (7×7×7 k-mesh) on 16 vCPUs (AMD EPYC).", "r²SCAN+rVV10 single point (16 atoms, 200 k-points): 23 s on 16 vCPUs (AMD EPYC).", "Together these used 16 vCPU-minutes."]}}